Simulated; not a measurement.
{"formula": "NiF3", "space_group": "R-3", "property": "Raman spectrum", "method": {"name": "harmonic modes at Γ, from force constants by displacements in r²SCAN+U, and Raman tensors by perturbation theory in PBEsol, with Placzek's formula for a powder's areas at 532 nm and 300 K, off resonance", "program": "The DFT code, with our own scripts for the modes, their symmetries and their areas", "known_error": "In our tests on 11 magnets with a gap, ten of them with a U, half of 62 measured Raman lines were met within 1.2%, and nine in ten within 3.8%."}, "notes": ["Strongest means of largest area. Widths aren't calculated, and a narrow line may stand taller.", "At third order the DFT code takes a magnet only in a GGA without a U, whose gap is usually far too narrow, and the response may then be several times too large. So the lines' areas, the permittivity and any longitudinal frequency are unsettled, and nothing that rests on them counts as a value.", "Only a few kinds of bond are examined in naming a mode's motion, so it may also stretch others.", "Scattering by magnons is left out.", "The remaining notes are on the crystal's structure and ground state.", "In our tests on five chlorides and bromides, the gap in r²SCAN with a U was up to 1.5 eV too narrow. We have tested no fluoride, whose gap may be several eV too narrow.", "r²SCAN+U can choose the wrong magnetic order, or give one to a crystal that really has none."], "caution": "Some of these results are doubtful; see the notes after them.", "structure": {"cell": {"a": 4.781, "c": 12.999}, "sites": [["Ni", "3a", 0, 0, 0], ["Ni", "3b", 0, 0, 0.5], ["F", "18f", 0.0211, 0.3692, 0.2462]], "relaxed_in": "r²SCAN+U (U = 2.4 eV on Ni)", "starting_structure": "a calculated one from the Materials Project"}, "values": {"lines_allowed_by_symmetry": 6, "strongest_line_cm-1": null, "strongest_line_percent_of_area": null, "strongest_line_efficiency_1e-9_per_cm_per_sr": null, "total_efficiency_1e-9_per_cm_per_sr": null, "lines": [{"frequency_cm-1": 167, "symmetry": "Eg", "area_percent_of_strongest": null, "kinetic_energy_and_motion": "F 100%"}, {"frequency_cm-1": 232, "symmetry": "Ag", "area_percent_of_strongest": null, "kinetic_energy_and_motion": "F 100%"}, {"frequency_cm-1": 314, "symmetry": "Ag", "area_percent_of_strongest": null, "kinetic_energy_and_motion": "F 100%"}, {"frequency_cm-1": 342, "symmetry": "Eg", "area_percent_of_strongest": null, "kinetic_energy_and_motion": "F 100%"}, {"frequency_cm-1": 516, "symmetry": "Eg", "area_percent_of_strongest": null, "kinetic_energy_and_motion": "F 100%; stretches Ni–F"}, {"frequency_cm-1": 538, "symmetry": "Ag", "area_percent_of_strongest": null, "kinetic_energy_and_motion": "F 100%; stretches Ni–F"}], "optical_modes_by_where_symmetry_allows_them": {"Raman": "3Ag + 3Eg", "infrared": "4Au + 4Eu"}, "mean_electronic_permittivity_in_PBEsol": null}, "ground_state": {"method": "r²SCAN+U", "program": "dft", "energy_above_hull_meV_per_atom": 0, "magnetic_order": "ferromagnetic"}, "notes_on_the_results": {"notes": ["Those differ slightly, which adds to the error of any difference between the runs, and can by itself fail a check.", "By the unsettled areas, the line of largest area, at 516 cm⁻¹ and of symmetry Eg, has an efficiency of 269170 × 10⁻⁹ per cm and steradian, and 40% of the area of all the lines. Together, they have 675112 × 10⁻⁹ per cm and steradian.", "The line at 538 cm⁻¹ is 95% as strong as the strongest, so a small error could make them change places.", "With a least direct gap of only 0.57 eV in PBEsol, the Raman strengths are rough, and in our test a gap of 1.2 eV gave ZnO the wrong strongest line. They grow fast as a gap narrows, so any error in the gap shows in them, and a laser of 2.33 eV that is near the real gap, or above it, gives other strengths, by resonance.", "A separate calculation of its harmonic spectrum, by frozen waves, found no imaginary mode at its own wavevectors."]}, "run_times": {"this_property": ["r²SCAN+U finite-difference Γ-point phonons with their ground state (8 atoms, 6×6×6 k-mesh, spin-polarised): 59 s on 16 vCPUs (AMD EPYC).", "PBEsol single point (8 atoms, 100 k-points, spin-polarised): 6 s on 4 vCPUs (AMD EPYC).", "PBEsol DFPT Raman tensors and χ⁽²⁾ with their ground state (8 atoms, 5×5×5 k-mesh, 8×8×8 non-uniform k-mesh for the field's response in a reduced basis, spin-polarised): 12 min on 16 vCPUs (AMD EPYC).", "PBEsol single point, 2 runs (8 atoms, spin-polarised): 4 s (100 k-points) and 20 s (448 k-points) on 4 vCPUs (AMD EPYC).", "PBEsol single point with band energies (8 atoms, 448 k-points, bands at 248 k-points, spin-polarised): 12 s on 16 vCPUs (AMD EPYC).", "PBEsol single point with band energies (8 atoms, 448 k-points, bands at 38 k-points, spin-polarised): 35 s on 4 vCPUs (AMD EPYC).", "Together these used 3.6 vCPU-hours."]}}